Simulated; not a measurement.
{"formula": "Pb5Ge3O11", "space_group": "P3", "property": "relaxed structure and ground state", "method": {"name": "r²SCAN+D3", "program": "dft", "in_general": "The crystal is relaxed with density functional theory in a plane-wave PAW code, using r²SCAN+D3, with spin. That is r²SCAN, a meta-GGA functional, with the D3(BJ) correction for dispersion forces. DFT starts from a learned potential's guess (PET-MAD or PET-OMat) where that lies near the starting structure, and from the starting structure too where the guess goes far. A few collinear magnetic orders are tried wherever a moment survives, and the relaxation keeps the starting symmetry unless such an order lowers it. All this is at 0 K, for perfectly ordered crystals, without zero-point energy, spin–orbit coupling or a Hubbard U. D3 adds an attraction between pairs of atoms, whose strength goes by their elements and their numbers of neighbours. It is used with Becke–Johnson damping and without its three-body term. D4 has one, but its pair terms differ too, since they depend on charges and have other fitted numbers. In the binding between layers, chains or molecules, that difference outweighed the triples in about half of 38 crystals that we compared. For some elements the pairs' strength can change abruptly with the number of neighbours, which put steps of up to 75 meV per atom in the energies of their measured crystals as we scaled the cells. Such steps turned up with Cr, Mn, Fe, Co, Ni, Ge, Mo, Tc, Ru, Pd, In, Sn, W, Re, Tl and Pb, though seldom with some of them.", "caveats": ["Spin–orbit coupling, which is left out, may narrow this gap. In our tests on 186 insulators with lead, pooled over methods from PBE and r²SCAN to hybrids and G₀W₀, it took 0.3 eV off the gap in the median, and up to 1.4."]}, "notes": ["The dispersion term of r²SCAN+D3 can change abruptly with an atom's number of neighbours. As we scaled measured crystals' cells, this put steps of up to 5 meV per atom in the energies of some with Ge, and of up to 6 meV per atom in the energies of some with Pb. We didn't check this crystal or its elements' references for such a step. One could make its cell and energy wrong."], "structure": {"cell": {"a": 10.205, "c": 10.655}, "sites": [["Pb", "1a", 0, 0, 0], ["Pb", "1a", 0, 0, 0.3289], ["Pb", "1a", 0, 0, 0.6535], ["Pb", "1b", "1/3", "2/3", 0.325], ["Pb", "1b", "1/3", "2/3", 0.6667], ["Pb", "1b", "1/3", "2/3", 0.9923], ["Pb", "3d", 0.3995, 0.0655, 0.5108], ["Pb", "3d", 0.4106, 0.0831, 0.1468], ["Pb", "3d", 0.4152, 0.3394, 0.8461], ["Ge", "3d", 0.0557, 0.7159, 0.1708], ["Ge", "3d", 0.0526, 0.3272, 0.8333], ["Ge", "3d", 0.0637, 0.7093, 0.475], ["O", "3d", 0.0216, 0.6213, 0.3214], ["O", "3d", 0.0819, 0.8299, 0.8657], ["O", "3d", 0.1514, 0.526, 0.8315], ["O", "3d", 0.1672, 0.4194, 0.1608], ["O", "3d", 0.1721, 0.1618, 0.4918], ["O", "3d", 0.1922, 0.1437, 0.1618], ["O", "3d", 0.1905, 0.4547, 0.4757], ["O", "3d", 0.2901, 0.0431, 0.693], ["O", "3d", 0.354, 0.0934, 0.946], ["O", "3d", 0.43, 0.4223, 0.0604], ["O", "3d", 0.4332, 0.4292, 0.5875]], "relaxed_in": "r²SCAN+D3", "starting_structure": "a measured one from the Crystallography Open Database", "before_relaxation": {"space_group": "P3", "cell": {"a": 10.229, "c": 10.663}, "sites": [["Pb", "1a", 0, 0, 0], ["Pb", "1a", 0, 0, 0.3237], ["Pb", "1a", 0, 0, 0.6526], ["Pb", "1b", "1/3", "2/3", 0.3255], ["Pb", "1b", "1/3", "2/3", 0.6631], ["Pb", "1b", "1/3", "2/3", 0.9866], ["Pb", "3d", 0.3967, 0.0619, 0.5056], ["Pb", "3d", 0.4098, 0.0801, 0.1395], ["Pb", "3d", 0.4155, 0.3394, 0.8396], ["Ge", "3d", 0.0526, 0.715, 0.1665], ["Ge", "3d", 0.0536, 0.3258, 0.8255], ["Ge", "3d", 0.0627, 0.7098, 0.4707], ["O", "3d", 0.0218, 0.6218, 0.3171], ["O", "3d", 0.0808, 0.8297, 0.8602], ["O", "3d", 0.1507, 0.5223, 0.8276], ["O", "3d", 0.1659, 0.4175, 0.1643], ["O", "3d", 0.1685, 0.1623, 0.491], ["O", "3d", 0.1873, 0.1429, 0.1617], ["O", "3d", 0.1933, 0.4562, 0.4816], ["O", "3d", 0.2938, 0.0454, 0.6898], ["O", "3d", 0.3482, 0.0913, 0.9431], ["O", "3d", 0.425, 0.4213, 0.0585], ["O", "3d", 0.4408, 0.4292, 0.5841]]}}, "values": {"volume_Å3_per_atom": 16.86, "density_g_per_cm3": 7.41, "formation_energy_eV_per_atom": -1.585, "band_gap_eV": 2.75, "least_direct_gap_eV": 2.8, "magnetic_order": "none"}, "measured": ["Measured at 298 K: a = 10.229 Å and c = 10.663 Å (Baikie et al., Acta Crystallographica B, 2010; COD 2104666). The relaxed volume is 0.5% smaller. In the measured cell, the relaxed fractional coordinates put every atom within 0.10 Å of its measured place."], "notes_on_the_results": {"notes": ["Relaxed Pb₅Ge₃O₁₁: space group P3, 57 atoms in the primitive cell, 16.86 Å³ per atom, 7.41 g/cm³", "Neighbours: Pb1 has 6 O (3 at 2.47 and 3 at 2.68 Å). Pb2 has 6 O (3 at 2.43 and 3 at 2.51 Å) [distorted PbO₆ trigonal prism]. Pb3, Pb5 and Pb6 have 6 O (3 at 2.40 to 2.43 and 3 at 2.79 to 2.86 Å) [3 more O at 3.18 to 3.20 Å]. Pb4 has 9 O (3 at 2.50, 3 at 2.83 and 3 at 2.98 Å). Pb7 has 4 O (3 at 2.19 to 2.29 and 1 at 2.95 Å) [PbO₃ trigonal pyramid; 1 more O at 3.29 Å]. Pb8 has 4 O at 2.23 to 2.60 Å [PbO₄, all to one side, with angles of 77 to 160°]. Pb9 has 5 O at 2.21 to 2.88 Å [1 more O at 3.09 Å]. Ge1, Ge2 and Ge3 have 4 O at 1.73 to 1.81 Å [GeO₄ tetrahedron, angles 102 to 116°]. O1 has 2 Ge at 1.81 Å (127° apart) and 1 Pb at 2.98 Å. O2, O8 and O9 have 1 Ge at 1.75 to 1.76 Å and 2 Pb (1 at 2.19 to 2.23 and 1 at 2.50 to 2.80 Å). O3, O6 and O7 have 1 Ge at 1.74 to 1.77 Å and 3 Pb at 2.29 to 2.79 Å. O4 has 1 Ge at 1.75 Å and 3 Pb (1 at 2.24, 1 at 2.83 and 1 at 2.86 Å). O5 has 1 Ge at 1.73 Å and 3 Pb (1 at 2.42, 1 at 2.43 and 1 at 2.95 Å). O10 has 1 Ge at 1.75 Å and 2 Pb at 2.38 and 2.41 Å. O11 has 1 Ge at 1.74 Å and 2 Pb at 2.28 and 2.88 Å. The shortest Ge–Ge distance is 3.24 Å, Pb–Ge 3.39 Å and Pb–Pb 3.46 Å.", "Formation energy: −1.585 eV per atom, from fcc Pb (space group Fm-3m), Ge (space group Fd-3m) and O₂ molecules.", "Magnetism: no moments survive from a start with parallel spins.", "Band gap (r²SCAN+D3): 2.75 eV, indirect, from A to L. The least direct gap is 2.80 eV, at L. Spin–orbit coupling, which is left out, may narrow this gap. In our tests on 186 insulators with lead, pooled over methods from PBE and r²SCAN to hybrids and G₀W₀, it took 0.3 eV off the gap in the median, and up to 1.4."]}, "run_times": {"this_calculation": ["The learned potential PET-MAD, first guess at the structure, which DFT may not use (57 atoms): 19 s on 4 vCPUs (Intel Xeon).", "r²SCAN+D3 single point, 2 runs (57 atoms): 17 s (12 k-points, spin-polarised) and 47 s (4×4×4 k-mesh) on 16 vCPUs.", "r²SCAN+D3 relaxation (57 atoms, 12 k-points, 7 steps): 43 s on 16 vCPUs (Intel Xeon).", "r²SCAN+D3 single point with band energies, 2 runs (57 atoms, 12 k-points): 22 s (bands at 14 k-points) and 26 s (bands at 15 k-points) on 16 vCPUs (AMD EPYC).", "s-dftd3, D3 dispersion energies at several volumes (57 atoms): 1 s on 4 vCPUs (Intel Xeon).", "Together these used 43 vCPU-minutes."]}}